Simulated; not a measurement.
{"formula": "Ba3Sn2As4", "space_group": "C2/c", "property": "spin–orbit splittings at the band edges", "method": {"name": "r²SCAN with spin–orbit coupling", "program": "dft", "known_error": "In our tests on 11 semiconductors with no atom heavier than tellurium, r²SCAN's split-off energies were typically 5% under the measured ones (in Carrier and Wei, arXiv:cond-mat/0403409), while its gaps are usually too narrow, and its spin splittings have had only one test against measurement (Sakano et al., arXiv:1205.3005)."}, "notes": ["The bands, and so the gap, were made self-consistent with spin–orbit coupling, with no atom moved.", "The crystal has an inversion, which with time reversal keeps every level twofold, so no band's spins are split.", "Coordinates of k are in the reciprocal axes of the conventional cell."], "caution": "The crystal's structure or ground state is in some doubt; see the notes after the results.", "values": {"r²SCAN_gap_without_the_coupling_eV": 0.79, "r²SCAN_gap_with_the_coupling_eV": 0.79, "valence_top_at": "near k = (0.37, 0.04, −0.44)", "conduction_bottom_at": "Γ", "valence_spin_splitting_meV": 0, "valence_spin_splitting_coefficient_α_eV_Å": 0, "conduction_spin_splitting_meV": 0, "conduction_spin_splitting_coefficient_α_eV_Å": 0}, "structure": {"cell": {"a": 10.062, "b": 17.969, "c": 7.806, "beta": 121.5}, "sites": [["Ba", "4e", 0, 0.0607, 0.25], ["Ba", "4e", 0, 0.5631, 0.25], ["Ba", "4e", 0, 0.8128, 0.25], ["Sn", "8f", 0.1616, 0.3242, 0.3454], ["As", "8f", 0.2423, 0.0599, 0.7507], ["As", "8f", 0.2449, 0.1937, 0.2651]], "relaxed_in": "r²SCAN+rVV10", "starting_structure": "a calculated one from the Open Quantum Materials Database"}, "ground_state": {"method": "r²SCAN+rVV10", "program": "dft", "energy_above_hull_meV_per_atom": 22, "magnetic_order": "none"}, "notes_on_the_results": {"notes": ["Without the coupling, neither edge is a threefold level that lies clear of the other bands, so no split-off energy is given.", "The remaining notes are on the crystal's structure and ground state.", "The crystal lies 22 meV per atom above another structure of this formula, a measured one (COD 7223828) in space group P2_1/c.", "At its size, the gap in r²SCAN+rVV10 is typically 20 to 40% too narrow, by our tests, and can be under half the real one."]}, "run_times": {"this_property": ["r²SCAN single point (18 atoms, 16 k-points): 13 s on 4 vCPUs (Intel Xeon).", "r²SCAN single point (18 atoms, 75 k-points): 13 s on 16 vCPUs (AMD EPYC).", "r²SCAN single point with band energies, 3 runs (18 atoms, 36 k-points): from 11 s (bands at 16 k-points) to 29 s (bands at 99 k-points) on 16 vCPUs (AMD EPYC), summing to 53 s.", "r²SCAN+SOC single point with band energies (18 atoms, 36 k-points, with a search for the band edges over many further k-points): 49 s on 16 vCPUs (AMD EPYC).", "Together these used 32 vCPU-minutes."]}}